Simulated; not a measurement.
{"formula": "CaCO3", "space_group": "P2_1", "property": "relaxed structure and formation energy", "method": {"name": "r²SCAN", "program": "dft", "known_error": "On oxides and halides in our tests, it missed measured formation enthalpies by 0.07 eV per atom and volumes by 1% on average. Its competing phases and elements may have used any of our builds. Put on one zero, their energies agreed within 0.13 meV per atom in nine of ten, but about one magnetic run in fifty ended in another state."}, "notes": ["A learned potential took the relaxation's first steps, and DFT finished it. No distortion of lower symmetry was looked for, except any that an order of spins or orbitals brings, so the crystal may be unstable against one.", "The hull is built from a list of measured and predicted phases of these elements, in the same method. Most of those were relaxed by a learned potential and then loosely by DFT, which in a few left the potential's cell as it was.", "A label such as O1 counts that element's sites, in the structure's order.", "The formation energy is relative to fcc Ca, graphite and O₂ molecules.", "The gap in r²SCAN is typically 20 to 30% too narrow, by our tests."], "values": {"formation_energy_eV_per_atom": -2.419, "energy_above_hull_meV_per_atom": 15, "cohesive_energy_eV_per_atom": 6.06, "band_gap_eV": 5.62, "gap_is_direct": false, "least_direct_gap_eV": 5.69, "density_g_per_cm3": 2.8, "volume_Å3_per_atom": 11.87, "magnetic_order": "none", "dimensions_of_bonding": 3, "is_polar": true, "nearest_neighbours_Å": {"C–O": 1.28, "Ca–O": 2.35}, "neighbours": {"Ca": "7 O at 2.35 to 2.62 Å [2 more O at 3.02 to 3.07 Å]", "C": "3 O (2 at 1.28 and 1 at 1.30 Å)", "O1": "1 C at 1.28 Å and 2 Ca at 2.35 and 2.41 Å", "O2": "1 C at 1.28 Å and 2 Ca at 2.37 and 2.41 Å", "O3": "1 C at 1.30 Å and 3 Ca (1 at 2.42, 1 at 2.45 and 1 at 2.62 Å)"}, "shortest_distances_of_other_pairs_Å": {"Ca–C": 2.89, "Ca–Ca": 3.94}, "lowest_mixture_of_other_formulas": [{"formula": "Ca2CO4", "space_group": "Pnma", "share_of_atoms": 0.7, "formation_energy_eV_per_atom": -2.573}, {"formula": "CO2", "space_group": "Pa-3", "share_of_atoms": 0.3, "formation_energy_eV_per_atom": -1.365, "structure_is_from": "the Materials Project"}], "energy_above_that_mixture_meV_per_atom": -208}, "measured": ["Measured on CaCO3 (R-3c): cohesive energy 2850 kJ/mol, or 5.908 eV per atom (standard enthalpy of atomisation).", "Measured on CaCO3 (R-3c): cohesive energy 2849.3 kJ/mol (298 K, enthalpy of atomisation at 298.15 K).", "Measured on CaCO3 (R-3c): cohesive energy 2849.3 kJ/mol, or 5.9062 eV per atom (298 K, enthalpy of atomisation at 298.15 K).", "Measured on CaCO3 (calcite, R-3c): density 2.72 g/cm³.", "Measured on CaCO3 (calcite, R-3c): density 2.71 g/cm³ (at STP).", "Measured on CaCO3 (calcite, R-3c): density 2.67 g/cm³ (293 K).", "Measured on CaCO3 (calcite, R-3c): formation enthalpy -1206.9 kJ/mol (298 K).", "Measured on CaCO3 (R-3c): formation enthalpy -1206.9 kJ/mol (298 K).", "Measured on CaCO3 (R-3c): volume 12.22 Å³/atom (diffraction).", "Measured on CaCO3 (R-3c): volume 12.25 Å³/atom (297 K, diffraction).", "Measured on CaCO3 (R-3c): volume 12.27 Å³/atom (diffraction)."], "structure": {"cell": {"a": 3.941, "b": 4.959, "c": 6.351, "beta": 106.95}, "sites": [["Ca", "2a", 0.1787, 0, 0.2692], ["C", "2a", 0.24, 0.0162, 0.7542], ["O", "2a", 0.0635, 0.0739, 0.8885], ["O", "2a", 0.3273, 0.7726, 0.7289], ["O", "2a", 0.3084, 0.2076, 0.6337]], "relaxed_in": "r²SCAN", "before_relaxation": {"source": "a calculated one from the Alexandria database", "space_group": "P2_1", "cell": {"a": 3.958, "b": 5.042, "c": 6.489, "beta": 105.69}, "sites": [["Ca", "2a", 0.1912, 0, 0.2661], ["C", "2a", 0.2418, 0.0169, 0.7552], ["O", "2a", 0.0793, 0.0928, 0.8932], ["O", "2a", 0.3133, 0.7694, 0.7358], ["O", "2a", 0.3155, 0.1947, 0.6268]]}}, "notes_on_the_results": {"notes": ["Through its 7 O, Ca shares edges with 2 Ca and 1 C, and corners with 6 Ca and 5 C. Through its 3 O, C shares an edge with 1 Ca, and corners with 5 Ca.", "The crystal lies 15 meV per atom above another structure of this formula, a measured one (COD 9000965) in space group R-3c. That structure has a formation energy of −2.433 eV per atom and 12.3 Å³ per atom, and is listed with 10 atoms in its primitive cell. On its own mesh of k-points, that structure's gap is 5.8 eV in r²SCAN.", "No moments survive from a start with parallel spins.", "The band gap is indirect, from the zone-boundary point k = (0.5, 0, −0.5) to a point near k = (0.19, 0, 0.16). The least direct gap lies at a point near k = (0.21, 0, 0.17). Here k is in the reciprocal axes of the conventional cell."]}, "run_times": {"relaxation_and_ground_state": ["The learned potential PET-MAD, first guess at the structure, which DFT may not use (10 atoms): 9 s on 4 vCPUs (AMD EPYC).", "r²SCAN single point, 2 runs (10 atoms): 16 s (72 k-points, spin-polarised) and 20 s (320 k-points) on 4 vCPUs (Intel Xeon).", "r²SCAN relaxation (10 atoms, 72 k-points, 8 steps): 23 s on 4 vCPUs (Intel Xeon).", "r²SCAN single point with band energies, 3 runs (10 atoms, 72 k-points): from 10 s (bands at 26 k-points) to 23 s (bands at 164 k-points) on 4 vCPUs (Intel Xeon), summing to 43 s.", "Together these used 7.4 vCPU-minutes."]}}